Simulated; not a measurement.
{"formula": "Fr2AmO4", "space_group": "I4/mmm", "property": "relaxed structure and formation energy", "method": {"name": "r²SCAN", "program": "dft", "known_error": "On compounds of Pa to Cm in our tests, with or without rVV10, it missed over 50 measured formation enthalpies by 0.07 to 0.08 eV per atom and 147 volumes by 2.2% on average."}, "notes": ["DFT took every step of the relaxation. No distortion of lower symmetry was looked for, except any that an order of spins or orbitals brings, so the crystal may be unstable against one.", "The values with spin–orbit coupling rest on a further run, with no atom moved and the spins started along c. All the others leave it out. With Pa to Cm we haven't tested the coupling's effect on the formation energy against measurement, and it can differ much between functionals and between programs.", "The hull is built from a list of measured and predicted phases of these elements, in the same method. Most of those were relaxed by a learned potential and then loosely by DFT, which in a few left the potential's cell as it was.", "The density takes Am's mass number as 243.", "A label such as O1 counts that element's sites, in the structure's order.", "Rough estimates, from structures that learned potentials relaxed, put some other structures of this formula higher, and DFT didn't calculate them.", "Nearly all the compounds of Am and Fr from which the hull is built are copies of like elements' compounds, so a missing competing phase is likelier than usual.", "A partly filled 5f shell has several states in r²SCAN, and a calculation can end in one that is up to 0.1 eV per atom above the lowest, with another gap and another ranking of the magnetic orders. In our tests against measurement, r²SCAN bound trivalent americium too weakly, by about 0.8 eV for each Am atom, and tetravalent by 0.4. So it can make americium divalent where it really isn't.", "The moments on americium are the spins alone, without the orbital moment. In trivalent americium, the usual kind, the orbital moment cancels the spin, so americium may really have no moment.", "Francium and americium have no stable isotopes, so this crystal is radioactive.", "Its gap is called direct or indirect in the zone of the magnetic cell, which is twice as large as the crystal's primitive cell and folds its bands. r²SCAN puts the filled 5f levels of americium too high and the empty ones too low, so the real gap may be much wider than r²SCAN's, as it was by 1.5 to 2 eV in our tests of three dioxides.", "r²SCAN can choose the wrong magnetic order, or give one to a crystal that really has none."], "caution": "Some of these results are doubtful; see the notes after them.", "values": {"formation_energy_eV_per_atom": -2.06, "energy_above_hull_meV_per_atom": 0, "band_gap_eV": 0.4, "gap_is_direct": false, "least_direct_gap_eV": 0.7, "density_g_per_cm3": 8.32, "volume_Å3_per_atom": 21.47, "magnetic_order": "antiferromagnetic", "kind_of_order_is_decided_in_this_method": false, "net_moment_μB_per_formula_unit": 0.0, "formation_energy_with_spin_orbit_eV_per_atom": -2.172, "band_gap_with_spin_orbit_eV": 0.39, "dimensions_of_bonding": 3, "is_polar": false, "nearest_neighbours_Å": {"Am–O": 1.87, "Fr–O": 3.16}, "neighbours": {"Fr": "9 O (4 at 3.16, 4 at 3.20 and 1 at 3.49 Å)", "Am": "6 O (2 at 1.87 and 4 at 2.21 Å, the nearest two 180° apart) [AmO₆ octahedron, uneven bonds]", "O1": "2 Am at 2.21 Å (180° apart) and 4 Fr at 3.20 Å", "O2": "1 Am at 1.87 Å and 5 Fr (4 at 3.16 and 1 at 3.49 Å)"}, "shortest_distances_of_other_pairs_Å": {"Fr–Am": 3.89}, "lowest_mixture_of_other_formulas": [{"formula": "Fr4AmO6", "space_group": "R-3c", "share_of_atoms": 0.786, "formation_energy_eV_per_atom": -1.702, "structure_is_by_analogy": true}, {"formula": "AmO2", "space_group": "Fm-3m", "share_of_atoms": 0.214, "formation_energy_eV_per_atom": -3.092}], "energy_above_that_mixture_meV_per_atom": -60}, "structure": {"cell": {"a": 4.428, "c": 15.329}, "sites": [["Fr", "4e", 0, 0, 0.3496], ["Am", "2a", 0, 0, 0], ["O", "4c", 0, 0.5, 0], ["O", "4e", 0, 0, 0.1217]], "relaxed_in": "r²SCAN", "before_relaxation": {"source": "a guess, made by putting other elements into another crystal's structure, with its cell estimated from like compounds, by learned potentials and a fit to DFT's volumes", "left_out_as_compressed": true, "compared_with": "the relaxed cell, which is over 3% larger"}}, "notes_on_the_results": {"notes": ["Through its 6 O, Am shares corners with 4 Am (Am–O–Am 180°). That count leaves out Fr.", "The formation energy is relative to bcc Fr (a calculated form, as the solid has never been made), distorted double hcp Am (antiferromagnetic in r²SCAN, unlike the real metal) and O₂ molecules.", "The relaxed crystal is itself among the listed phases, one built by analogy with a form of Cs₂PuO₄.", "The magnetic order is undecided, since the states that were compared may fill their orbitals differently.", "Spin–orbit coupling changes the gap by at most a third, and on average narrows the direct gaps by under a third of the least one, so the bands are taken not to be inverted by it."]}, "run_times": {"relaxation_and_ground_state": ["r²SCAN single point, 12 runs (spin-polarised): from 21 s (7 atoms, 64 k-points) to 67 s (7 atoms, 576 k-points) on 4 vCPUs (Intel Xeon), summing to 8.5 min.", "r²SCAN single point, 10 runs (14 atoms, spin-polarised): from 15 s (144 k-points, light settings) to 2.3 min (64 k-points, light settings) on 16 vCPUs (Intel Xeon), summing to 7.9 min.", "r²SCAN relaxation, 2 runs (spin-polarised): 91 s (7 atoms, 288 k-points, 9 steps) and 2.2 min (14 atoms, 80 k-points, 6 steps) on 16 vCPUs (Intel Xeon).", "r²SCAN single point with band energies, 2 runs (14 atoms, 144 k-points, spin-polarised): 61 s (bands at 27 k-points) and 79 s (bands at 142 k-points) on 16 vCPUs (Intel Xeon).", "r²SCAN single point with band energies (14 atoms, 36 k-points, bands at 12 k-points, spin-polarised): 1.9 min on 4 vCPUs (Intel Xeon).", "r²SCAN+SOC single point with band energies, 2 runs (14 atoms, 36 k-points): 3.8 min (bands at 12 k-points) and 14 min (with a search for the band edges over many further k-points) on 16 vCPUs (Intel Xeon).", "Together these used 9.2 vCPU-hours."]}}